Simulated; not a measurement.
{"material": "amorphous Ta₇₇La₂₃ oxide", "nominal_atomic_percent": {"La": 7.03, "O": 69.42, "Ta": 23.55}, "how_its_cells_were_made": "The learned potential PET-MAD-S 1.6 cooled 6 melts of about 98 atoms (starting temperature 4100 to 4500 K) at 91 to 99 K/ps, with its pressure corrected to DFT's, to 45% of their starting temperature, and then to 300 K in a few ps. VASP, in r²SCAN+rVV10 without spin, then relaxed each glass's atoms and volume at 0 K. Springs kept the hot anions from pairing. So fast a quench leaves more disorder than a real glass has, and the composition may really crystallise or unmix.", "cell": "Number 3 of 6. One cell's values scatter about the glass's.", "atoms_in_the_cell": {"La": 7, "O": 68, "Ta": 23}, "structure": {"method": "A learned potential's quench, last relaxed in r²SCAN+rVV10 by our DFT code.", "cubic_cell_side_angstrom": 11.214, "positions_angstrom": {"La": [[1.69, 4.61, 0.8], [4.32, 8.1, 8.48], [7.89, 2.35, 2.45], [6.74, 10.37, 6.83], [8.94, 3.26, 6.35], [2.51, 10.41, 0.26], [1.09, 8.45, 3.23]], "O": [[7.44, 4.66, 10.47], [2.61, 6.55, 4.33], [0.39, 0.67, 3.72], [10.23, 3.89, 8.35], [3.6, 3.28, 1.02], [6.66, 8.68, 2.15], [6.56, 7.87, 7.43], [7.51, 5.91, 2.19], [4.7, 3.54, 6.76], [6.83, 0.86, 9.98], [2.25, 8.76, 9.79], [10.45, 1.21, 8.3], [10.67, 8.98, 10.28], [2.55, 4.16, 9.64], [10.4, 0.62, 10.81], [9.66, 4.98, 4.62], [0.7, 6.21, 9.5], [8.17, 2.64, 8.62], [1.43, 3.33, 2.84], [5.9, 6.86, 0.28], [8.04, 9.91, 11.21], [9.1, 7.23, 3.73], [5.31, 0.88, 5.97], [6.44, 6.21, 4.91], [6.87, 8.97, 4.61], [9.53, 2.04, 4.41], [3.15, 1.64, 4.8], [5.33, 2.05, 3.17], [0.38, 7.38, 5.27], [7.63, 0.23, 4.05], [2.24, 9.87, 4.74], [1.95, 7.81, 7.47], [5.87, 9.87, 9.05], [8.1, 7.28, 9.81], [5.02, 7.0, 3.02], [4.3, 4.25, 4.28], [6.25, 2.73, 0.75], [4.85, 5.84, 8.86], [1.8, 0.68, 9.79], [1.31, 2.66, 7.72], [2.6, 0.29, 7.03], [0.33, 6.11, 2.39], [8.72, 5.83, 7.11], [8.68, 2.46, 11.15], [2.87, 0.89, 2.02], [4.7, 10.55, 3.84], [10.47, 7.78, 7.71], [3.17, 6.45, 0.67], [6.36, 0.12, 1.56], [6.96, 3.06, 5.06], [8.92, 8.13, 5.99], [10.57, 9.76, 4.74], [0.26, 9.77, 1.41], [8.65, 9.52, 8.02], [5.22, 3.08, 9.39], [0.22, 3.42, 10.35], [3.06, 8.83, 2.01], [0.25, 5.43, 6.72], [4.5, 9.55, 6.54], [0.39, 10.1, 7.73], [9.46, 6.51, 0.78], [9.35, 11.2, 2.21], [4.72, 9.14, 0.02], [9.57, 3.91, 2.08], [4.53, 0.54, 11.16], [2.45, 4.96, 7.34], [9.16, 0.0, 6.13], [4.01, 6.6, 6.35]], "Ta": [[4.38, 7.65, 1.26], [1.16, 0.78, 8.13], [6.38, 10.33, 3.18], [9.94, 2.39, 9.72], [1.93, 6.48, 6.2], [9.93, 10.31, 0.42], [7.64, 6.23, 0.14], [4.07, 4.29, 8.45], [9.96, 6.47, 5.74], [1.89, 1.69, 3.39], [4.63, 1.86, 1.36], [8.25, 7.57, 7.98], [6.93, 2.76, 10.11], [9.72, 0.21, 4.11], [6.22, 10.5, 10.79], [3.57, 10.81, 5.53], [5.17, 2.6, 5.14], [7.15, 7.35, 3.57], [0.62, 8.07, 9.13], [10.11, 9.62, 6.65], [0.87, 4.38, 8.52], [4.51, 6.02, 4.63], [9.74, 5.67, 2.5]]}}, "density": {"method": "The volume that VASP's r²SCAN+rVV10 gave after the learned potential's quench.", "known_error": "It was 4% from the measured density (root mean square) in 45 oxide glasses and dense films.", "g_per_cm3": 7.33}, "thermal_conductivity": {"method": "Calculated by the harmonic theory of Allen and Feldman, in r²SCAN+rVV10 without spin, by our plane-wave PAW DFT code. That relaxed the cell's atoms again at its volume, to 0.003 eV/Å, and found its force constants by perturbation theory, at 500 eV and Γ. They were interpolated to 4×4×4 wavevectors, with the long-ranged forces of the Born charges. A mode's diffusivity sums its couplings to the others by the heat flux, and we gave that sum's delta function a Gaussian's standard deviation of 1 meV, which is four spacings of the lower half of the modes. The modes have Bose–Einstein statistics, and the structure is frozen at every temperature. Anharmonicity, the long free paths of sound waves, any electrons' heat and a film's interfaces are left out.", "known_error": "It usually reads low, and it failed its check on films. For about 55 bulk oxide glasses at room temperature, it gave a median 0.8 of the measured value, and 0.65 to 1.1 for eight in ten. About a quarter of those were measured as diffusivities, which we multiplied by our own heat capacities. For 19 oxide and nitride films the median was 0.8 too, but that range was 0.5 to 1.6, and it predicted the changes between one laboratory's films no better than assuming none. In–Zn and In–Ga–Zn oxides read 0.45 to 0.75, and no oxide of Hf or Zr could be checked. Other temperatures are nearly unchecked, and the cold values can be much lower still, as Si₃N₄'s was at 100 K.", "at_300_k_w_per_m_k": 0.663, "along_x_y_and_z_at_300_k_w_per_m_k": [0.704, 0.655, 0.631], "by_temperature_w_per_m_k": {"100 K": 0.363, "150 K": 0.476, "200 K": 0.558, "250 K": 0.618, "300 K": 0.663, "400 K": 0.722, "500 K": 0.756, "600 K": 0.777}}, "dielectric_response": {"method": "Perturbation theory in r²SCAN+rVV10 by our DFT code, on a shifted 2×2×2 mesh, with the ions' part from the harmonic modes at Γ. One soft mode can dominate that part in a cell.", "known_error": "These weren't themselves checked against measurements. In 356 oxide cells both constants were a median 2% above those of a method in VASP, whose static constant erred by about 25% against measured oxides. That one was 1.6 to 1.8 times too high for five of nine films with much La or Zr, and only 0.4 to 0.6 of the four highest measured constants, those of Nb₂O₅, SrTa₂O₆, LaLuO₃ and a bismuth borate.", "electronic_dielectric_constant": 4.15, "static_dielectric_constant": 20.1, "mean_born_charges_e": {"La": 4.61, "O": -2.42, "Ta": 5.77}}, "run_times": ["r²SCAN+rVV10 relaxation, perturbation theory with a field and Allen–Feldman sums in our DFT code (98 atoms): 534 s on 16 vCPUs (AMD EPYC)."]}